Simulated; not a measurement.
{"formula": "CrTiTe4", "space_group": "C2/m", "property": "Bader charges", "method": {"name": "r²SCAN+rVV10, with Bader's analysis of the density", "program": "our DFT code", "known_error": "In our tests on over 100 crystals, our DFT code's and VASP's mean charges of an element differed by 0.01 e in the median, and by about 0.3 e at most, in perchlorates, where our DFT code's match a calculation with all the electrons."}, "notes": ["A Bader charge is not an oxidation state: in a salt it's usually smaller, and in an alloy it also counts how the atoms share the space.", "Our own script averages the atoms' charges, and gives any maximum of the density on a bond between two like atoms of a non-metal or metalloid to those atoms.", "Electrons between the atoms, as in an electride, count as an atom's unless the density has a maximum there.", "The values leave out spin–orbit coupling.", "The remaining notes are on the crystal's structure and ground state.", "r²SCAN+rVV10 can give a metal moments that are too large, or that the real one lacks, and can choose the wrong order."], "caution": "The crystal's structure or ground state is in some doubt; see the notes after the results.", "values": {"mean_charges_e": {"Cr": 0.96, "Ti": 1.49, "Te": -0.61}, "mean_basin_volumes_Å3": {"Cr": 11.9, "Ti": 10.8, "Te": 34.5}}, "structure": {"cell": {"a": 14.469, "b": 3.809, "c": 6.501, "beta": 116.09}, "sites": [["Cr", "2a", 0, 0, 0], ["Ti", "2d", 0, 0.5, 0.5], ["Te", "4i", 0.1283, 0, 0.457], ["Te", "4i", 0.3741, 0, 0.0374]], "relaxed_in": "r²SCAN+rVV10", "starting_structure": "a calculated one from the Alexandria database"}, "ground_state": {"method": "r²SCAN+rVV10", "program": "our DFT code", "energy_above_hull_meV_per_atom": 14, "magnetic_order": "ferromagnetic", "kind_of_order_is_decided_in_this_method": false}, "notes_on_the_results": {"notes": ["The remaining notes are on the crystal's structure and ground state.", "The magnetic order is undecided, since the lowest states are too close to rank with confidence."]}, "run_times": {"this_property": ["Our DFT code, r²SCAN+rVV10 single point with Bader charges (6 atoms, 640 k-points, spin-polarised): 33 s on 16 vCPUs (AMD EPYC)."]}}